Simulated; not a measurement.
{"material": "amorphous SiO₂/largely crystalline HfO₂ with an oxide layer of 75% Ta and 25% Nb", "family": "dipole layers between amorphous silica and largely crystalline hafnia", "design": {"dopant": "Ta", "codopant": "Nb", "share": 25}, "added_cations_1e14_per_cm2": {"Nb": 1.81, "Ta": 5.44}, "method": "Learned potentials made this structure. NEP89 quenched the two films, and PET-MAD relaxed them, and then, with every mass set to 25 u, melted the middle of the stack at 5000 K, held it at 3200 K for 4.5 ps, cooled it to 1400 K in 9 ps and then to 100 K, and relaxed it. r²SCAN at 500 eV (PAW, Γ point, dipole correction) then relaxed it for up to 12 steps, towards 0.12 eV/Å. Atoms tagged 0 stayed where the potentials put them, and those tagged 2 moved as one body. The undoped stacks' and crystalline oxides' values were calculated beforehand in the DFT code, with the same PAW files. A threshold shift is the vacuum step of a blank, which is the same stack with a layer of HfO₂, less this stack's.", "check_against_measurements": "This method missed its check: for six elements, differences between mean shifts were 0.32 V off, where 0.25 was allowed and predicting no change gives 0.44. That supports a large change's direction, and not its size. The other quantities are unchecked. No measured shift was compared for Nb.", "limits": "There is no silicon channel, gate metal or fixed charge, and the layer was put at the interface by hand. The potentials have no explicit long-range electrostatics. PET-MAD's energies favour large dipoles more than r²SCAN's do, so it probably exaggerates differences between layers. The slab's free faces can set its gap. The melt's height is fixed by an assumed volume for each oxide, which the added thickness mostly repeats.", "note": "This is one small glass. Its step scatters from glass to glass by 0.6 to 1.2 V, depending on the layer, so only the mean of many is a prediction. A state's shares are as the DFT code divides it among the atoms, and another division would give other shares.", "zero_of_the_shifts": "The blank only adds HfO₂ to HfO₂, which should shift nothing, yet its vacuum step lies 0.26 ± 0.05 V from that of the stack with no layer, for an unknown cause. So the zero of these shifts is unsure by about that much, and those from the blank were mostly more negative than the measured ones. This layer's mean shift is negative from the blank and positive from the stack with no layer, so the calculation doesn't show which way it moves a threshold.", "threshold_shift_of_all_cells_V": {"mean": -0.196, "standard_error": 0.076, "cells": 127, "mean_from_the_stack_with_no_layer": 0.067}, "r2SCAN": {"vacuum_step_hafnia_less_silica_eV": -1.33, "slab_gap_eV": 3.265, "highest_filled_state_shares": {"Si": 0.0, "O": 0.94, "Hf": 0.05, "Ta": 0.0, "Nb": 0.0}, "lowest_empty_state_shares": {"Si": 0.0, "O": 0.31, "Hf": 0.02, "Ta": 0.13, "Nb": 0.53}, "threshold_shift_V": -0.062, "largest_force_left_eV_per_angstrom": 0.117, "dopants": {"Nb": {"effective_coordination_number": 4.8, "oxygen_bond_angstrom": 1.925, "share_of_its_oxygens_on_Si": 0.2, "share_of_its_oxygens_on_Hf": 0.3}, "Ta": {"effective_coordination_number": 5.19, "oxygen_bond_angstrom": 1.952, "share_of_its_oxygens_on_Si": 0.07, "share_of_its_oxygens_on_Hf": 0.59}}, "Si_O_Si_bridges": 46, "oxygens_on_one_Si": 4, "O_O_bonds": 0}, "structure_from_the_learned_potentials": {"cell_angstrom": [10.5, 10.5, 30.0], "elements": "Si O O O O O O O O O Si Si O Si O O O O O Si O O Si Si Si O O Si O O O O O Si Si Si Si O O O Si O Si O O Si O Si O O O O O O O Si Si O O Si O Si Si O O Si O O O O O Si Hf Hf O Hf Hf O O O Hf O Hf O O O O O O O O O O O Hf Hf O O O O O O O O O O O Hf O O O Hf O Hf Hf O Hf O O Hf O Hf Hf O O Hf O O Hf O O Hf Hf O Hf O O O Hf O Hf O O Hf Ta O Ta Ta O Nb O O O O O O Nb Ta O O O Ta O O O O O O O O O Ta", "tags": "0100100000001111101000011001101000111101010101101010101100100110000111101112121222122222222111221122211212211212121112121222111221112121111212211111111111111111111111111111", "positions_angstrom": [[1.001, 0.464, 6.347], [0.767, 9.127, 10.131], [0.733, 9.462, 5.72], [10.414, 1.648, 6.005], [2.711, 8.857, 11.917], [9.079, 9.995, 8.684], [3.467, 5.588, 7.559], [7.79, 6.24, 5.359], [2.524, 7.428, 5.734], [0.857, 7.606, 7.672], [3.625, 1.691, 6.81], [9.263, 5.832, 5.942], [9.531, 1.757, 12.516], [4.149, 9.516, 11.686], [8.833, 10.402, 14.29], [7.362, 4.036, 12.276], [7.235, 6.646, 11.711], [1.061, 4.887, 7.908], [0.458, 10.036, 12.686], [0.24, 6.236, 8.302], [2.949, 3.075, 7.297], [9.174, 3.035, 8.038], [0.988, 7.881, 6.069], [7.97, 5.239, 11.404], [1.762, 3.731, 11.009], [4.939, 6.402, 5.411], [7.831, 2.153, 5.981], [9.689, 2.134, 10.95], [0.21, 6.346, 9.89], [4.55, 7.909, 7.491], [4.788, 1.837, 10.265], [6.599, 3.22, 8.038], [0.977, 0.293, 7.953], [2.572, 4.368, 8.171], [10.11, 0.618, 13.525], [0.095, 10.282, 9.208], [0.343, 6.089, 11.487], [7.414, 9.018, 10.539], [10.41, 6.859, 5.349], [5.347, 8.507, 12.139], [3.802, 6.824, 6.526], [8.234, 2.339, 10.249], [9.294, 2.764, 6.415], [7.873, 4.814, 9.817], [5.089, 1.95, 6.143], [6.399, 7.849, 11.077], [2.712, 4.076, 9.735], [7.906, 3.385, 9.016], [0.209, 3.378, 10.693], [3.947, 0.714, 8.044], [4.153, 0.479, 12.409], [9.305, 6.053, 7.566], [0.009, 0.967, 10.254], [6.349, 5.993, 7.521], [1.606, 5.118, 11.844], [4.048, 1.948, 11.717], [7.565, 9.588, 9.015], [6.233, 4.165, 5.584], [0.539, 7.505, 12.206], [6.339, 5.727, 5.914], [6.504, 0.295, 8.789], [4.959, 0.55, 9.274], [1.108, 8.929, 11.718], [2.498, 0.951, 5.899], [7.126, 8.416, 7.996], [6.422, 2.822, 6.452], [9.533, 4.225, 5.689], [9.465, 5.436, 11.968], [5.621, 7.205, 9.802], [2.499, 2.454, 11.681], [4.422, 9.769, 10.102], [5.906, 7.376, 8.226], [10.495, 0.306, 19.383], [8.81, 2.894, 20.533], [7.016, 1.685, 20.654], [8.763, 7.101, 24.222], [5.301, 8.02, 20.488], [1.759, 8.355, 22.638], [3.658, 9.47, 20.885], [1.762, 0.38, 22.833], [3.512, 9.767, 23.122], [5.261, 8.355, 22.64], [6.964, 5.454, 19.295], [0.015, 5.951, 24.646], [3.512, 3.144, 24.593], [8.762, 5.628, 22.836], [0.012, 8.391, 24.595], [5.26, 3.104, 22.636], [7.008, 3.143, 24.592], [7.011, 8.393, 24.597], [3.513, 0.704, 24.646], [3.449, 6.887, 20.709], [7.587, 9.744, 16.883], [5.249, 6.527, 19.064], [3.512, 4.516, 23.122], [0.012, 9.766, 23.124], [5.886, 7.397, 16.321], [6.154, 5.531, 14.04], [0.012, 3.143, 24.591], [7.011, 0.704, 24.651], [1.762, 3.106, 22.637], [6.77, 4.858, 17.262], [10.435, 4.154, 21.034], [3.512, 5.953, 24.649], [3.59, 4.291, 20.978], [8.761, 8.355, 22.64], [5.264, 0.38, 22.832], [7.051, 0.252, 19.198], [5.12, 3.943, 19.022], [5.261, 5.63, 22.833], [0.025, 6.953, 20.456], [7.011, 9.766, 23.126], [2.719, 2.29, 16.596], [1.763, 7.1, 24.22], [4.507, 3.202, 17.057], [7.0, 4.231, 20.962], [5.232, 2.724, 20.612], [8.761, 0.379, 22.837], [5.581, 9.167, 18.653], [5.262, 1.851, 24.22], [10.484, 9.485, 21.028], [8.762, 1.851, 24.222], [5.261, 7.101, 24.222], [7.01, 5.954, 24.646], [10.456, 1.695, 20.82], [3.36, 0.35, 19.434], [5.137, 1.268, 18.948], [0.012, 0.704, 24.647], [1.763, 1.853, 24.22], [0.541, 0.234, 17.246], [8.46, 3.99, 18.818], [1.695, 7.927, 20.591], [7.01, 4.517, 23.121], [1.724, 1.524, 19.101], [0.013, 4.516, 23.121], [1.915, 4.408, 19.127], [7.062, 6.94, 20.8], [0.655, 1.347, 14.572], [8.842, 7.979, 20.533], [1.764, 5.631, 22.83], [8.867, 8.183, 17.186], [3.508, 8.394, 24.592], [8.761, 3.105, 22.638], [1.647, 3.04, 20.554], [3.505, 5.39, 19.202], [3.721, 4.961, 17.317], [0.891, 1.844, 16.392], [6.935, 5.914, 15.656], [8.933, 9.356, 19.007], [5.019, 9.025, 16.717], [3.367, 8.118, 16.078], [8.06, 4.174, 15.332], [2.373, 7.088, 18.495], [3.403, 10.022, 17.508], [4.796, 3.084, 12.57], [6.882, 1.808, 14.082], [6.202, 3.533, 13.697], [2.026, 8.517, 17.347], [9.013, 1.629, 16.086], [8.786, 1.405, 18.893], [6.956, 9.52, 20.842], [7.491, 0.657, 15.48], [0.302, 8.123, 16.758], [1.641, 9.396, 19.153], [6.786, 2.055, 16.927], [8.43, 7.007, 15.621], [8.336, 6.892, 18.597], [5.556, 10.313, 15.535], [10.39, 3.317, 17.022], [5.132, 3.528, 15.283], [3.465, 1.77, 20.883], [8.36, 3.269, 16.98]]}, "structure_after_r2SCAN": {"cell_angstrom": [10.5, 10.5, 30.0], "elements": "Si O O O O O O O O O Si Si O Si O O O O O Si O O Si Si Si O O Si O O O O O Si Si Si Si O O O Si O Si O O Si O Si O O O O O O O Si Si O O Si O Si Si O O Si O O O O O Si Hf Hf O Hf Hf O O O Hf O Hf O O O O O O O O O O O Hf Hf O O O O O O O O O O O Hf O O O Hf O Hf Hf O Hf O O Hf O Hf Hf O O Hf O O Hf O O Hf Hf O Hf O O O Hf O Hf O O Hf Ta O Ta Ta O Nb O O O O O O Nb Ta O O O Ta O O O O O O O O O Ta", "tags": "0100100000001111101000011001101000111101010101101010101100100110000111101112121222122222222111221122211212211212121112121222111221112121111212211111111111111111111111111111", "positions_angstrom": [[1.001, 0.464, 6.347], [0.753, 9.141, 10.151], [0.733, 9.462, 5.72], [10.414, 1.648, 6.005], [2.694, 8.922, 11.939], [9.079, 9.995, 8.684], [3.467, 5.588, 7.559], [7.79, 6.24, 5.359], [2.524, 7.428, 5.734], [0.857, 7.606, 7.672], [3.625, 1.691, 6.81], [9.263, 5.832, 5.942], [9.535, 1.782, 12.526], [4.15, 9.535, 11.692], [8.82, 10.476, 14.349], [7.372, 4.052, 12.295], [7.241, 6.653, 11.698], [1.061, 4.887, 7.908], [0.414, 10.039, 12.722], [0.24, 6.236, 8.302], [2.949, 3.075, 7.297], [9.174, 3.035, 8.038], [0.988, 7.881, 6.069], [7.977, 5.247, 11.405], [1.778, 3.734, 11.016], [4.939, 6.402, 5.411], [7.831, 2.153, 5.981], [9.692, 2.146, 10.956], [0.206, 6.358, 9.889], [4.55, 7.909, 7.491], [4.798, 1.849, 10.276], [6.599, 3.22, 8.038], [0.977, 0.293, 7.953], [2.572, 4.368, 8.171], [10.097, 0.653, 13.555], [0.092, 10.29, 9.212], [0.35, 6.101, 11.485], [7.405, 9.023, 10.538], [10.41, 6.859, 5.349], [5.329, 8.498, 12.13], [3.802, 6.824, 6.526], [8.235, 2.346, 10.255], [9.294, 2.764, 6.415], [7.88, 4.813, 9.82], [5.089, 1.95, 6.143], [6.392, 7.851, 11.074], [2.718, 4.074, 9.734], [7.906, 3.385, 9.016], [0.228, 3.376, 10.698], [3.947, 0.714, 8.044], [4.2, 0.493, 12.423], [9.305, 6.053, 7.566], [0.0, 0.976, 10.256], [6.349, 5.993, 7.521], [1.614, 5.128, 11.838], [4.086, 1.968, 11.744], [7.565, 9.588, 9.015], [6.233, 4.165, 5.584], [0.553, 7.512, 12.213], [6.339, 5.727, 5.914], [6.504, 0.295, 8.789], [4.959, 0.56, 9.279], [1.09, 8.952, 11.741], [2.498, 0.951, 5.899], [7.126, 8.416, 7.996], [6.422, 2.822, 6.452], [9.533, 4.225, 5.689], [9.473, 5.444, 11.967], [5.619, 7.204, 9.8], [2.536, 2.479, 11.71], [4.416, 9.783, 10.108], [5.906, 7.376, 8.226], [10.595, 0.336, 19.503], [8.906, 2.909, 20.685], [7.138, 1.697, 20.866], [8.86, 7.103, 24.384], [5.4, 7.999, 20.66], [1.856, 8.357, 22.8], [3.732, 9.454, 21.053], [1.859, 0.382, 22.994], [3.608, 9.769, 23.283], [5.358, 8.357, 22.802], [7.086, 5.485, 19.42], [0.112, 5.953, 24.807], [3.608, 3.146, 24.754], [8.859, 5.63, 22.998], [0.109, 8.393, 24.756], [5.357, 3.107, 22.798], [7.104, 3.145, 24.754], [7.108, 8.396, 24.759], [3.61, 0.706, 24.808], [3.531, 6.883, 20.873], [7.645, 9.741, 16.981], [5.341, 6.501, 19.248], [3.609, 4.518, 23.283], [0.109, 9.768, 23.286], [5.986, 7.399, 16.446], [6.317, 5.599, 14.087], [0.109, 3.145, 24.752], [7.108, 0.706, 24.813], [1.859, 3.108, 22.798], [6.874, 4.906, 17.383], [10.53, 4.16, 21.187], [3.609, 5.955, 24.81], [3.721, 4.308, 21.135], [8.858, 8.357, 22.802], [5.36, 0.382, 22.994], [7.158, 0.256, 19.42], [5.146, 3.901, 19.112], [5.358, 5.632, 22.995], [0.123, 6.974, 20.638], [7.108, 9.768, 23.288], [2.728, 2.38, 16.648], [1.86, 7.102, 24.382], [4.503, 3.331, 17.102], [7.071, 4.251, 21.096], [5.347, 2.736, 20.759], [8.858, 0.381, 22.999], [5.737, 9.12, 18.823], [5.359, 1.853, 24.382], [10.589, 9.506, 21.173], [8.858, 1.854, 24.383], [5.358, 7.103, 24.384], [7.107, 5.956, 24.808], [10.552, 1.706, 20.96], [3.466, 0.354, 19.623], [5.281, 1.2, 19.2], [0.109, 0.706, 24.808], [1.86, 1.855, 24.381], [0.606, 0.392, 17.381], [8.522, 3.982, 18.951], [1.786, 7.96, 20.749], [7.107, 4.519, 23.283], [1.852, 1.522, 19.291], [0.11, 4.519, 23.282], [2.012, 4.389, 19.284], [7.172, 6.951, 20.945], [0.638, 1.377, 14.603], [8.947, 8.004, 20.689], [1.861, 5.633, 22.991], [8.965, 8.212, 17.328], [3.605, 8.396, 24.753], [8.858, 3.107, 22.799], [1.746, 3.029, 20.718], [3.591, 5.388, 19.381], [3.767, 5.06, 17.446], [0.896, 1.926, 16.416], [7.048, 5.939, 15.742], [9.036, 9.371, 19.14], [5.169, 9.039, 16.889], [3.509, 8.123, 16.247], [8.107, 4.19, 15.42], [2.452, 7.079, 18.677], [3.55, 9.997, 17.704], [4.837, 3.084, 12.627], [6.888, 1.885, 14.218], [6.24, 3.589, 13.753], [2.161, 8.492, 17.508], [9.036, 1.646, 16.231], [8.864, 1.412, 19.066], [7.071, 9.519, 21.038], [7.51, 0.695, 15.594], [0.409, 8.224, 16.916], [1.724, 9.409, 19.276], [6.807, 2.111, 17.014], [8.548, 7.023, 15.769], [8.458, 6.914, 18.749], [5.614, 10.334, 15.664], [10.407, 3.399, 17.068], [5.176, 3.716, 15.352], [3.578, 1.783, 21.062], [8.395, 3.315, 17.089]]}, "run_times": ["melt and quench of 2 cells with the learned potential PET-MAD, 64 runs (172 atoms): 3,466 to 6,627 s each on 4 vCPUs (AMD EPYC, Intel Xeon).", "r²SCAN relaxation, 128 runs (172 atoms): 137 to 808 s each on 16 vCPUs (AMD EPYC, Intel Xeon).", "HSE06 single point, 4 runs (172 atoms): 474 to 618 s each on 16 vCPUs (AMD EPYC)."]}